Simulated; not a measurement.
{"formula": "CsAu(SO4)2", "space_group": "P2_1/c", "property": "band gap", "method": {"name": "HSE06, without phonons or spin–orbit coupling, but for the values that name the coupling", "program": "dft", "known_error": "In our one test on a compound with trivalent Cu, Ag or Au, the mixed-valent AgO, HSE06's gap was a few tenths of an eV narrower than the measured one, though it often overstates other metals' gaps between d levels."}, "notes": ["If this gap lies between the filled and the empty d levels of Au, excitations within that shell can absorb light far below it.", "The change that spin–orbit coupling makes to the gap is from HSE06 made self-consistent with it.", "Coordinates of k are in the reciprocal axes of the conventional cell."], "values": {"band_gap_eV": 3.42, "gap_type": "direct", "valence_top_at": "zone-boundary point k = (0.5, 0, 0)", "conduction_bottom_at": "zone-boundary point k = (0.5, 0, 0)", "least_direct_gap_eV": 3.42, "band_gap_with_spin_orbit_eV": 3.49, "least_direct_gap_with_spin_orbit_eV": 3.49}, "structure": {"cell": {"a": 10.359, "b": 9.06, "c": 9.063, "beta": 111.15}, "sites": [["Cs", "4e", 0.2447, 0.1411, 0.3898], ["Au", "4e", 0.2892, 0.6451, 0.3672], ["S", "4e", 0.0988, 0.741, 0.5425], ["S", "4e", 0.4737, 0.5295, 0.6966], ["O", "4e", 0.041, 0.2383, 0.5658], ["O", "4e", 0.1185, 0.6404, 0.1715], ["O", "4e", 0.138, 0.597, 0.6096], ["O", "4e", 0.2019, 0.7057, 0.9653], ["O", "4e", 0.3701, 0.5059, 0.2514], ["O", "4e", 0.3884, 0.0971, 0.1327], ["O", "4e", 0.4551, 0.6472, 0.5677], ["O", "4e", 0.4597, 0.5975, 0.8339]], "relaxed_in": "r²SCAN", "starting_structure": "a measured one from the Crystallography Open Database"}, "ground_state": {"method": "r²SCAN", "program": "dft", "energy_above_hull_meV_per_atom": 0, "band_gap_eV": 2.19, "band_gap_with_spin_orbit_eV": 2.24, "magnetic_order": "none"}, "notes_on_the_results": {"notes": ["In hindsight, the test on AgO probably shows no error of HSE06's."]}, "run_times": {"this_property": ["HSE06 single point with band energies, 2 runs (48 atoms): 21 s (6 k-points, bands at 1 k-point) and 49 s (12 k-points, bands at 6 k-points) on 32 vCPUs (AMD EPYC).", "HSE06+SOC single point with band energies (48 atoms, 6 k-points, bands at 1 k-point): 2.1 min on 32 vCPUs (AMD EPYC).", "Together these used 1.7 vCPU-hours."]}}